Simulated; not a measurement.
{"formula": "TlPbSCl", "space_group": "P3m1", "property": "refractive index and optical absorption", "method": {"name": "r²SCAN+rVV10 by independent particles, moved to HSE06's gap, without excitons, local fields, phonons or spin–orbit coupling", "program": "dft", "known_error": "In our tests on 54 crystals with direct gaps over 1.2 eV, it missed the refractive index measured below the gap by 3% on average, while Abbe numbers were about a quarter too high, and absorption near the edge was often only half the measured."}, "notes": ["If p, d or f levels of Tl and Pb form a band edge, spin–orbit coupling mixes them, which can shrink the spread between polarisations.", "The onsets share the error of HSE06's gap. In our tests on ten halides of Tl or Pb, HSE06 without spin–orbit coupling missed the measured gap by 0.3 eV on average, either way.", "In our tests on five halides of Tl or Pb, HSE06's gap with the coupling was 0.4 to 1.0 eV narrower than the measured one.", "The remaining notes are on the crystal's structure and ground state.", "Without spin–orbit coupling, the gap in r²SCAN+rVV10 of a compound of Pb, Bi or Po can be far wider than the real one, as it is in PbTe and Bi₂Te₃.", "With spin–orbit coupling a gap in r²SCAN+rVV10 is usually too narrow, so it needn't be nearer the real one than the gap without."], "caution": "Some of these results are doubtful; see the notes after them.", "values": {"refractive_index_at_long_wavelengths": 2.62, "electronic_permittivity": 6.84, "refractive_index_at_589_nm": 2.87, "refractive_index_at_589_nm_by_polarisation": {"across c": 2.85, "along c": 2.91}, "birefringence_at_long_wavelengths": 0.101, "birefringence_at_589_nm": 0.063, "abbe_number": null, "onset_of_direct_absorption_at_1_per_μm_eV": 1.8, "onset_above_band_gap_eV": 0.37, "onset_of_direct_absorption_at_10_per_μm_eV": 2.98, "direct_absorption_at_589_nm_per_μm": 1.5, "efficiency_of_an_ideal_solar_cell_0.5_μm_thick_by_direct_absorption_percent": 18.9}, "structure": {"cell": {"a": 4.117, "c": 7.92}, "sites": [["Tl", "1a", 0, 0, 0], ["Pb", "1a", 0, 0, 0.4678], ["S", "1b", "1/3", "2/3", 0.2747], ["Cl", "1c", "2/3", "1/3", 0.7299]], "relaxed_in": "r²SCAN+rVV10", "starting_structure": "a calculated one from the Alexandria database"}, "ground_state": {"method": "r²SCAN+rVV10", "program": "dft", "energy_above_hull_meV_per_atom": 65, "magnetic_order": "none"}, "notes_on_the_results": {"notes": ["Every transition is moved up by 0.26 eV, which makes the least direct gap 1.65 eV, as in HSE06. The band gap in HSE06 is 1.43 eV, and without phonons nothing is absorbed between the two.", "The transition across r²SCAN+rVV10's least direct gap, at Γ, is allowed: its Kane energy 2|p|²/m is 1.67 eV, as a mean over polarisations (0.00 across c and 5.0 along c).", "Some polarisation reaches 1 per μm at 1.67 eV, and at 2.51 eV all of them do, a spread of 0.84 eV. By axis, it is first reached at 2.51 eV across c and 1.67 eV along c.", "Up to 9 eV, the mean ε₂, smoothed by 0.1 eV, has peaks of 13 at 4.4 eV and 11 at 5.5 eV.", "Light of 589 nm lies above the direct gap, so the index there is the real part of a complex one, which we haven't tested and which can change fast with the wavelength. The mean index rises by 0.2355 from 656 to 486 nm, for an Abbe number of 8.0, which doesn't count, since the crystal absorbs at or near those wavelengths.", "Sunlight (AM1.5G) offers 31.5 mA/cm² above the band gap of 1.43 eV, of which a film 500 nm thick on a mirror, with no reflection at its front, absorbs 18.3 by direct transitions. With only the radiative loss of a perfect absorber with that gap, a film's efficiency would be 18.9%.", "Spin–orbit coupling, which is left out, narrows the least direct gap by 0.30 eV, and may move the onsets by as much. The absorption at 589 nm could then be much stronger."]}, "run_times": {"this_property": ["HSE06 single point with band energies (4 atoms, 196 k-points, bands at 3 k-points): 24 s on 16 vCPUs (Intel Xeon).", "r²SCAN+rVV10 single point with independent-particle optics (4 atoms, 196 k-points, 42 bands, k·p interpolation between the k-points): 30 s on 4 vCPUs (Intel Xeon).", "r²SCAN+rVV10 single point with independent-particle optics (4 atoms, 196 k-points, 1 k-point for the optics, 8 empty bands): 21 s on 4 vCPUs (Intel Xeon).", "Together these used 9.8 vCPU-minutes."]}}